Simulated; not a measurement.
{"reaction": "[TiO(C₂H₃O₂)₂(H₂O)₂] ⇌ [Ti(C₂H₃O₂)₂(OH)₃]⁻ + H⁺", "what": "Loss of a proton from Ti(IV) with 2 × acetate, at a net charge of 0", "ligand": {"name": "acetate", "as_a_neutral_molecule": "C₂H₄O₂", "SMILES_without_its_movable_protons,_and_with_its_donors_numbered": "[O-:1]C(C)=[O:2]"}, "about": "An equilibrium in water at 25 °C and infinite dilution, of the sort that decides what wet etches, cleans and polishes dissolve and keep in solution. A complex here has one central atom, and is given in its lowest form found, with whatever number of bound waters that has. Ions and ligands are crossed to fill series, so many of these species would really precipitate, polymerise or react further, or form too slowly to be seen, and none of that is considered.", "series": ["Loss of a proton from M(IV) with 2 × acetate, at a net charge of 0", "Loss of a proton from Ti(IV) with 2 × L, at a net charge of 0", "Loss of a proton from Ti(IV) with n × acetate, at a net charge of 0", "Loss of a proton from Ti(IV) with 2 × acetate, at a net charge of q"], "method": {"solvent": "There are two models of the water, both inside a continuum. The fuller one gives each solute 12 explicit outer waters, beyond any that are bound to its centre. The other has no outer waters. The continuum has no hydrogen bonds, and hydrates small or highly charged ions too weakly, so without outer waters a reaction that neutralises charge is often too favourable by many powers of ten.", "structures": "The learned potential OrbMol-v2, with a cheap continuum and corrections from DFT, searched the number of bound waters, the donors, the protons' places, the shape and the conformation. The lowest forms were then relaxed in B3LYP-D4 by PySCF, in C-PCM water with SMD's radii, with def2-SVP on H to F, def2-TZVP on heavier atoms (less the main groups' f functions), and diffuse functions on N, chalcogens and halogens. They were ranked by their free energy in ωB97M-V, the main method, less 8 kJ/mol for each bound water, which is our estimate of its gain from outer waters. The lowest was given outer waters, as were any close second and any likely form with one or two more bound waters, which may last only among outer ones. The lowest of those was then taken, by that method and the potential's vibrations, or by DFT's own where those were in doubt. It's used in every method. The model with no outer waters uses the form from which that cluster was begun, which needn't be its own lowest. Except under its clusters, a species is described below as it is with no outer waters.", "outer_waters": "The learned potential searched about 250 arrangements of the outer waters on that form, and B3LYP-D4 relaxed the whole of the likeliest cluster in which the solute keeps its protons and ligands. Its vibrations are from one-sided differences of DFT's forces, less the potential's estimate of their anharmonic error. A solute X has the chemical potential of X(H₂O)₁₂, less that of (H₂O)₁₂ at a twelfth of the liquid's concentration. One minimum so stands for the liquid's many arrangements. Bound waters may come off as it relaxes, which leaves more than 12 outer ones, and those further ones are subtracted at water's own chemical potential. The solute's conformation isn't searched again among the waters, so it may keep an inner hydrogen bond that they would really open. A free ligand, or an ion with only water's ligands, usually has the mean of two or three independent searches. Any CCSD(T) value with outer waters is ωB97M-V's, plus what CCSD(T) changes in the reaction without them, in which each proton is for this counted as H₃O⁺ less H₂O. There is none if a species has another form among the waters.", "free_energies": "All methods share the terms for nuclear motion: a rigid rotor with B3LYP-D4's unscaled harmonic vibrations, from differences of its forces, with Grimme's free-rotor entropy for modes under about 100 cm⁻¹. Small imaginary wavenumbers, which waters' nearly free turns often give, count as real. The terms include the spin's multiplicity and the symmetry number, which for a complex and its clusters is that of its donors on the nearest ideal polyhedron, halved if it's chiral and its ligand isn't. A linear complex has the whole molecule's, if that is larger. Other forms, conformers and orbital degeneracy aren't counted. Solutes are at 1 mol/L, and water is the pure liquid.", "stand_ins": "So it searched again, with a closed-shell element standing in for the centre, for the outer waters of [TiO(C₂H₃O₂)₂(H₂O)₂], and for the forms and outer waters of [Ti(C₂H₃O₂)₂(OH)₃]⁻. DFT relaxed both results with the real element, and the second was taken if it was clearly lower or a new form.", "energies": "Final energies are single points by PySCF, in the def2-TZVPD basis with density fitting, in SMD's continuum of water at 25 °C, with SMD18's radii for Br and I and at least 2 Å for each metal. Elements past Kr have def2's scalar-relativistic core potentials, and there is no other relativity, no spin–orbit coupling and no counterpoise correction. The second continuum is C-PCM, with 1.2 times the van der Waals radii (1.32 Å for H, and at least 2.4 Å for metals) and no surface tensions. The values in a vacuum are on the same structures. There most ions with two or more negative charges don't bind their last electrons, which only the basis holds in. CCSD(T) is a composite estimate of its basis limit in a vacuum, with ωB97M-V's solvation energy added: Hartree–Fock in quadruple zeta, MP2's correlation extrapolated from triple and quadruple zeta (both by PySCF), and Psi4's DLPNO-CCSD(T) less its local MP2 in triple zeta, with its normal cut-offs, but for a tight one on pairs and looser ones on triples. The bases are jun-cc-pV(n+d)Z for H, B to F and Al to Cl, cc-pwCVnZ for the d block, and aug-cc-pwCVnZ less its highest diffuse shell for the heavier p block, with core potentials from Cu on. The d block's outer cores and the heavier p block's d shells are correlated, and other cores are frozen. On 14 small reactions of ours, the local approximation was 0.014 eV (0.6% of their mean size) from canonical CCSD(T) on average, and at most 0.04 eV (3%), and bound every complex a little too weakly. The local approximation can err more for a metal's oxo ions than for other species. On seven such reactions it was within 0.04 eV of canonical CCSD(T) for four, and off by 1.0, 2.2 and 2.3 powers of ten for the rest, the last being for HMnO₄'s pKa with no outer waters, which it puts at −2.0 against the canonical −4.3 (about 50% off).", "water": "With outer waters, a water molecule's chemical potential is the step from (H₂O)₁₂ to (H₂O)₁₃, by the means of about 16 searches of each. Without them, it's that of one molecule in the continuum, at 55.34 mol/L.", "protons": "With outer waters, the proton's chemical potential is calculated, as the step from (H₂O)₁₂ to H⁺(H₂O)₁₂. Without them it isn't calculated: its hydration free energy is −1112.5 kJ/mol, which Tissandier and colleagues derived from measurements (as given by Kelly, Cramer and Truhlar, J. Phys. Chem. B 111, 408).", "properties": "Charges, spins and Wiberg's bond orders are of ωB97M-V's orbitals in SMD, in intrinsic atomic orbitals that are built on the free atoms' Hartree–Fock orbitals. The frontier levels are that calculation's too, where the lowest empty one is often a diffuse state, and the dipole is about the centre of mass.", "tests": "Of 464 species that were searched again with twice the starts, 13 came out over 14 kJ/mol lower with outer waters, which is 2.5 powers of ten in a constant, and 13 as much higher. The largest fall was 25 kJ/mol. Of 925 searches of outer waters on ions that had several, 1 ended over 25 kJ/mol above their middle one, or the lower of two. Such a stray is left out, but wouldn't be noticed in a complex with a ligand, which nearly always has only one. In 189 reactions with no outer waters, ωB97M-V/def2-QZVPPD was 2.9 kJ/mol from the main method on average (4.2% of their free energies' mean size). In 189 reactions with no outer waters, ωB97M-V by Psi4 was 0.9 kJ/mol from the main method on average (1.3% of their free energies' mean size).", "runs": "The runs below include those on rival forms, whose warnings needn't apply to the forms that are used."}, "results": [{"model": "with 12 outer waters", "equation": "[TiO(C₂H₃O₂)₂(H₂O)₂] ⇌ [Ti(C₂H₃O₂)₂(OH)₃]⁻ + H⁺", "known_error": "Against 183 pKa values of complexes and oxoacids that were measured, or follow from measured constants, ωB97M-V's values with 12 outer waters were 1.6 powers of ten off on average (26% of their mean size), with a mean error of −0.3. The other methods' average misses were: PBE0-D3(BJ) 2.2, r²SCAN-D4 2.6, CCSD(T) 2.1 (on 81). Between like-charged cases that differ only in the ion or the ligand, the 1548 changes were off by 55% of their measured mean size, and 90% of the 1221 of a power of ten or more had the right sign. Within one oxidation state, the 563 changes were off by 80% of their measured mean size, and 85% of the 362 of a power of ten or more had the right sign. The check of ωB97M-V, whose marks were 2 powers of ten, 50% and 85%, was missed. For the 50 with this case's charges, the mean error was −1.0, with a standard deviation of 2.2. For the 3 with this ion, the mean error was −1.4. Too few have this ligand to give an error for those.", "scatter": "Independent searches of one solute's outer waters scatter by about 6 kJ/mol, which here is a standard deviation of about 1.4 in the value.", "pKa": {"ωB97M-V": 5.2, "PBE0-D3(BJ)": 2.3, "r²SCAN-D4": 2.7}}, {"model": "with no outer waters", "equation": "[TiO(C₂H₃O₂)₂(H₂O)₂] ⇌ [Ti(C₂H₃O₂)₂(OH)₃]⁻ + H⁺", "known_error": "Against 184 pKa values of complexes and oxoacids that were measured, or follow from measured constants, ωB97M-V's values with no outer waters were 3.7 powers of ten off on average (61% of their mean size), with a mean error of −1.6. The other methods' average misses were: PBE0-D3(BJ) 3.7, r²SCAN-D4 3.6, LC-ωPBE-D3(BJ) 3.8, CCSD(T) 4.3 (on 98). Between like-charged cases that differ only in the ion or the ligand, the 1583 changes were off by 91% of their measured mean size, and 87% of the 1256 of a power of ten or more had the right sign. Within one oxidation state, the 564 changes were off by 118% of their measured mean size, and 85% of the 363 of a power of ten or more had the right sign. The check of ωB97M-V, whose marks were 2 powers of ten, 50% and 85%, was missed. For the 51 with this case's charges, the mean error was −1.4, with a standard deviation of 3.9. For the 3 with this ion, the mean error was −6.1. Too few have this ligand to give an error for those.", "pKa": {"ωB97M-V": 3.4, "PBE0-D3(BJ)": 4.3, "r²SCAN-D4": 3.5, "LC-ωPBE-D3(BJ)": 6.4}, "in_another_continuum": {"ωB97M-V in C-PCM": 2.2}}], "free_energy's_parts_kJ_per_mol": {"ωB97M-V energy in a vacuum": 1305.8, "ωB97M-V SMD solvation": -121.1, "the protons' cited hydration": -1112.5, "B3LYP-D4 nuclear motion, with spin and symmetry": -53.0, "total with no outer waters": 19.2, "ωB97M-V change to the model with outer waters": 10.4, "total with 12 outer waters": 29.6}, "species": [{"species": "[TiO(C₂H₃O₂)₂(H₂O)₂]", "spin": "singlet", "coordination_number": 7, "shape": "distorted pentagonal bipyramidal", "opposite_each_other": ["H₂O and O"], "bonds_to_the_centre": [{"donor": "carboxyl O of C₂H₃O₂", "B3LYP-D4_lengths_Å": [2.127, 2.131, 2.139, 2.142], "ωB97M-V_bond_orders": [0.37, 0.37, 0.36, 0.36]}, {"donor": "O", "B3LYP-D4_lengths_Å": [1.639], "ωB97M-V_bond_orders": [1.98]}, {"donor": "H₂O", "B3LYP-D4_lengths_Å": [2.152, 2.372], "ωB97M-V_bond_orders": [0.31, 0.16]}], "ωB97M-V_charges_e": {"Ti": 1.39, "C₂H₃O₂, on average": -0.51, "O": -0.65, "H₂O, on average": 0.14}, "most_positive_proton": {"on": "O", "ωB97M-V_charge_e": 0.438, "B3LYP-D4_bond_length_Å": 0.972}, "ωB97M-V_levels_eV": {"highest filled": -10.967, "lowest empty": 0.659}, "ωB97M-V_dipole_D": 12.57, "ωB97M-V_SMD_solvation_energy_kJ_per_mol": -149.1, "CCSD_T1_diagnostic": 0.0227, "B3LYP-D4_zero_point_energy_kJ_per_mol": 404.5, "symmetry_number": 1, "searched": {"relaxations by the learned potential": 220, "constitutions ranked by DFT": 32, "forms that DFT began to relax": 9}, "other_forms": [{"form": "[Ti(C₂H₃O₂)(C₂H₄O₂)(OH)₃]", "spin": "singlet", "shape": "octahedral", "donors": {"carboxyl O of C₂H₄O₂": 1, "carboxyl O of C₂H₃O₂": 2, "OH": 3}, "the_ligands'_movable_protons_are_on": {"carboxyl O": 1}, "free_energy_above_it_with_no_outer_waters_kJ_per_mol": {"ωB97M-V": 10.2, "PBE0-D3(BJ)": -0.2, "r²SCAN-D4": 2.0, "LC-ωPBE-D3(BJ)": 10.9}}, {"form": "[Ti(C₂H₃O₂)₂(OH)₂]", "spin": "singlet", "shape": "octahedral", "donors": {"carboxyl O of C₂H₃O₂": 4, "OH": 2}, "free_energy_above_it_with_no_outer_waters_kJ_per_mol": {"ωB97M-V": 5.7, "PBE0-D3(BJ)": -2.9, "r²SCAN-D4": 0.5, "LC-ωPBE-D3(BJ)": 5.3}}], "B3LYP-D4_harmonic_wavenumbers_cm⁻¹": "2 44 53 62 80 92 95 131 145 154 162 191 210 211 230 233 241 254 313 360 365 370 453 481 492 494 612 616 628 701 712 958 973 988 1011 1012 1049 1052 1346 1349 1385 1391 1417 1417 1509 1515 1522 1530 1570 1592 3046 3048 3132 3134 3175 3175 3736 3761 3812 3836", "B3LYP-D4_atoms_Å": "Ti 0.000 0.000 0.000; O 1.767 1.116 -0.418; C 1.875 1.481 0.796; C 2.977 2.368 1.271; O 0.969 1.058 1.587; H 3.407 1.959 2.197; H 3.750 2.482 0.502; H 2.547 3.354 1.511; O -0.084 0.041 -2.125; C -1.286 -0.378 -2.132; C -2.018 -0.663 -3.399; O -1.814 -0.567 -0.988; H -1.664 -0.005 -4.204; H -3.101 -0.561 -3.253; H -1.802 -1.706 -3.686; O 0.677 -1.480 0.199; O -0.997 2.136 -0.261; O -1.410 -0.154 1.619; H -0.944 2.709 0.521; H -1.939 2.116 -0.493; H -2.346 -0.122 1.358; H -1.301 0.502 2.328", "forms_compared_with_outer_waters": {"about": "Each is from its own search, and as DFT left it. Their free energies are by ωB97M-V and the learned potential's vibrations, and are unsure by about 10 kJ/mol. ", "forms": [{"form": "[TiO(C₂H₃O₂)₂(H₂O)₂]", "spin": "singlet", "shape": "pentagonal bipyramidal", "donors": {"carboxyl O of C₂H₃O₂": 4, "O": 1, "H₂O": 2}, "free_energy_kJ_per_mol": 0}, {"form": "[Ti(C₂H₃O₂)(C₂H₄O₂)(OH)₃]", "spin": "singlet", "shape": "octahedral", "donors": {"carboxyl O of C₂H₄O₂": 1, "carboxyl O of C₂H₃O₂": 2, "OH": 3}, "the_ligands'_movable_protons_are_on": {"carboxyl O": 1}, "free_energy_kJ_per_mol": 24}]}, "its_clusters_with_outer_waters": [{"hydrogen_bonds_given_to_the_outer_waters": 4, "hydrogen_bonds_taken_from_them": 6, "ωB97M-V_charge_on_them_e": 0.02, "B3LYP-D4_bonds_to_the_centre_Å": {"carboxyl O of C₂H₃O₂": [2.142, 2.15, 2.158, 2.183], "O": [1.658], "H₂O": [2.065, 2.263]}, "ωB97M-V_chemical_potential_less_that_with_no_outer_waters_kJ_per_mol": -12.5}], "the_first_cluster's_B3LYP-D4_atoms_Å": "Ti 0.000 0.000 0.000; O 1.984 0.675 -0.478; C 2.136 1.199 0.667; C 3.400 1.855 1.103; O 1.127 1.110 1.444; H 3.866 1.224 1.876; H 4.092 1.978 0.261; H 3.170 2.826 1.564; O 0.130 -0.390 -2.119; C -1.105 -0.667 -2.220; C -1.748 -1.053 -3.507; O -1.774 -0.570 -1.138; H -0.996 -1.283 -4.272; H -2.368 -0.206 -3.844; H -2.417 -1.910 -3.344; O 0.410 -1.518 0.526; O -0.596 2.075 -0.678; O -1.479 0.321 1.404; H -0.333 2.830 -0.104; H -1.576 2.150 -0.801; H -1.582 -0.315 2.163; H -1.575 1.240 1.783; O -3.298 1.888 -1.004; H -3.690 2.034 -0.109; H -3.126 0.930 -1.055; O -1.760 -1.440 3.400; H -1.666 -2.255 2.830; H -2.650 -1.478 3.783; O 1.589 4.431 3.173; H 1.291 3.631 3.659; H 1.329 5.177 3.734; O 2.044 -0.613 -4.140; H 1.356 -0.515 -3.447; H 2.050 0.240 -4.599; O -4.283 2.434 1.529; H -4.750 1.683 1.925; H -3.448 2.512 2.039; O -3.384 -2.649 -0.207; H -4.167 -2.277 0.226; H -2.907 -1.873 -0.574; O -1.717 2.718 2.572; H -1.243 3.338 1.970; H -1.041 2.492 3.255; O -1.356 -3.365 1.576; H -2.125 -3.209 0.979; H -0.646 -2.812 1.174; O 2.065 -1.822 2.824; H 1.499 -1.713 2.032; H 1.547 -1.420 3.552; O -0.030 4.226 0.968; H -0.271 5.109 0.652; H 0.611 4.364 1.712; O 0.558 1.960 3.954; H 0.515 1.132 4.481; H 0.846 1.647 3.064; O 0.416 -0.663 4.853; H -0.420 -0.989 4.438; H 0.441 -1.053 5.740"}, {"species": "[Ti(C₂H₃O₂)₂(OH)₃]⁻", "spin": "singlet", "coordination_number": 6, "shape": "distorted octahedral", "opposite_each_other": ["OH and carboxyl O of C₂H₃O₂", "OH and carboxyl O of C₂H₃O₂", "OH and carboxyl O of C₂H₃O₂"], "bonds_to_the_centre": [{"donor": "carboxyl O of C₂H₃O₂", "B3LYP-D4_lengths_Å": [2.096, 2.191, 2.201], "ωB97M-V_bond_orders": [0.38, 0.3, 0.3]}, {"donor": "OH", "B3LYP-D4_lengths_Å": [1.818, 1.844, 1.863], "ωB97M-V_bond_orders": [1.02, 0.95, 0.88]}], "ωB97M-V_charges_e": {"Ti": 1.48, "C₂H₃O₂, on average": -0.62, "OH, on average": -0.41}, "most_positive_proton": {"on": "O", "ωB97M-V_charge_e": 0.406, "B3LYP-D4_bond_length_Å": 0.969}, "ωB97M-V_levels_eV": {"highest filled": -10.182, "lowest empty": 0.639}, "ωB97M-V_dipole_D": 8.65, "ωB97M-V_SMD_solvation_energy_kJ_per_mol": -270.2, "CCSD_T1_diagnostic": 0.0218, "B3LYP-D4_zero_point_energy_kJ_per_mol": 365.9, "symmetry_number": 1, "searched": {"relaxations by the learned potential": 440, "constitutions ranked by DFT": 54, "forms that DFT began to relax": 18}, "other_forms": [{"form": "[TiO(C₂H₃O₂)₂(OH)]⁻", "spin": "singlet", "shape": "octahedral", "donors": {"carboxyl O of C₂H₃O₂": 4, "O": 1, "OH": 1}, "free_energy_above_it_with_no_outer_waters_kJ_per_mol": {"ωB97M-V": -4.6, "PBE0-D3(BJ)": -1.5, "r²SCAN-D4": 5.5, "LC-ωPBE-D3(BJ)": -10.6}}, {"form": "[TiO(C₂H₃O₂)₂(OH)(H₂O)₂]⁻", "spin": "singlet", "shape": "octahedral", "donors": {"carboxyl O of C₂H₃O₂": 2, "O": 1, "H₂O": 2, "OH": 1}, "free_energy_above_it_with_no_outer_waters_kJ_per_mol": {"ωB97M-V": 15.3, "PBE0-D3(BJ)": 15.2, "r²SCAN-D4": 17.8, "LC-ωPBE-D3(BJ)": 13.2}}], "B3LYP-D4_harmonic_wavenumbers_cm⁻¹": "28 33 38 57 77 95 121 138 158 174 199 208 216 228 234 261 269 291 324 444 472 507 550 608 611 617 642 654 673 707 735 906 972 993 1014 1022 1044 1050 1337 1349 1391 1405 1420 1421 1432 1511 1525 1573 3043 3045 3124 3131 3162 3171 3174 3793 3803", "B3LYP-D4_atoms_Å": "Ti 0.000 0.000 0.000; O -1.442 1.160 -0.984; C -1.940 2.317 -0.723; C -3.063 2.771 -1.625; O -1.546 3.042 0.219; H -2.752 2.689 -2.678; H -3.367 3.801 -1.401; H -3.924 2.096 -1.486; O -1.771 -0.566 1.177; C -2.097 -1.453 0.327; C -3.298 -2.324 0.529; O -1.342 -1.589 -0.688; H -3.691 -2.677 -0.433; H -4.073 -1.791 1.096; H -2.985 -3.203 1.118; O 1.043 -1.266 0.842; O 0.382 1.426 1.061; O 0.997 0.101 -1.571; H 1.141 -2.191 0.570; H 0.700 0.727 -2.249; H -0.257 2.180 0.913", "forms_compared_with_outer_waters": {"about": "Each is from its own search, and as DFT left it. Their free energies are by ωB97M-V and the learned potential's vibrations, and are unsure by about 10 kJ/mol. ", "forms": [{"form": "[Ti(C₂H₃O₂)₂(OH)₃]⁻", "spin": "singlet", "shape": "octahedral", "donors": {"carboxyl O of C₂H₃O₂": 3, "OH": 3}, "free_energy_kJ_per_mol": 0}, {"form": "[TiO(C₂H₃O₂)₂(OH)]⁻", "spin": "singlet", "shape": "octahedral", "donors": {"carboxyl O of C₂H₃O₂": 4, "O": 1, "OH": 1}, "free_energy_kJ_per_mol": 6}, {"form": "[TiO(C₂H₃O₂)₂(OH)(H₂O)₂]⁻", "spin": "singlet", "shape": "octahedral", "donors": {"carboxyl O of C₂H₃O₂": 2, "O": 1, "H₂O": 2, "OH": 1}, "free_energy_kJ_per_mol": 11}]}, "its_clusters_with_outer_waters": [{"hydrogen_bonds_given_to_the_outer_waters": 2, "hydrogen_bonds_taken_from_them": 8, "ωB97M-V_charge_on_them_e": -0.3, "B3LYP-D4_bonds_to_the_centre_Å": {"carboxyl O of C₂H₃O₂": [2.16, 2.188, 2.224], "OH": [1.822, 1.829, 1.833]}, "ωB97M-V_chemical_potential_less_that_with_no_outer_waters_kJ_per_mol": -9.2}], "the_first_cluster's_B3LYP-D4_atoms_Å": "Ti 0.000 0.000 0.000; O -1.868 0.914 -0.582; C -2.352 2.073 -0.357; C -3.678 2.409 -0.989; O -1.756 2.938 0.345; H -4.369 1.558 -0.905; H -3.510 2.595 -2.062; H -4.115 3.306 -0.535; O -1.342 -0.667 1.643; C -1.783 -1.633 0.947; C -2.798 -2.594 1.470; O -1.289 -1.754 -0.221; H -3.464 -2.925 0.661; H -3.371 -2.148 2.293; H -2.262 -3.479 1.853; O 1.342 -1.075 0.604; O 0.433 1.553 0.871; O 0.494 0.123 -1.757; H 1.591 -1.937 0.171; H 0.024 0.658 -2.456; H -0.280 2.243 0.764; O 1.966 -3.354 -0.705; H 1.562 -3.087 -1.573; H 1.421 -4.090 -0.389; O -2.942 -0.276 -2.889; H -2.655 -1.213 -2.918; H -2.648 0.038 -2.006; O -1.888 -2.888 -2.597; H -2.376 -3.725 -2.615; H -1.769 -2.658 -1.645; O -3.017 2.962 2.902; H -2.641 2.148 3.309; H -2.548 3.047 2.047; O -1.397 5.261 -1.076; H -2.152 5.858 -0.967; H -1.581 4.504 -0.473; O 0.852 -2.335 -2.978; H -0.074 -2.657 -2.987; H 0.772 -1.430 -2.589; O 1.874 -1.086 3.352; H 1.516 -0.198 3.573; H 1.712 -1.151 2.384; O -5.557 2.122 2.196; H -4.646 2.430 2.428; H -5.489 1.841 1.272; O -1.934 0.627 3.938; H -2.354 0.105 4.637; H -1.828 0.023 3.164; O 0.732 1.488 3.648; H -0.177 1.233 3.913; H 0.671 1.555 2.667; O -1.405 4.038 -3.551; H -1.430 4.486 -2.670; H -2.267 4.228 -3.951; O -0.822 1.335 -3.758; H -1.068 2.282 -3.633; H -1.644 0.818 -3.603"}], "run_times": ["a search by a learned potential (OrbMol-v2, with a cheap continuum), with single points and forces by B3LYP-D4 in C-PCM water in PySCF, 2 runs (27 to 28 atoms): 575 to 581 s each on 16 vCPUs (AMD EPYC, Intel Xeon).", "relaxation of the likeliest forms by B3LYP-D4 in C-PCM water, in PySCF, 3 runs (24 to 25 atoms): 659 to 1,612 s each on 8 vCPUs (AMD EPYC).", "a search by a learned potential (OrbMol-v2, with a cheap continuum), with single points by B3LYP-D4 in C-PCM water in PySCF (3 atoms): 18 s on 8 vCPUs (AMD EPYC).", "relaxation of the likeliest forms by B3LYP-D4 in C-PCM water, in PySCF (3 atoms): 17 s on 4 vCPUs (AMD EPYC).", "vibrations by B3LYP-D4 in C-PCM water, in PySCF (3 atoms): 5 s on 4 vCPUs (AMD EPYC).", "def2-TZVPD single points in PySCF, in four functionals in SMD water, and in ωB97M-V also in C-PCM and a vacuum, 10 runs (3 to 24 atoms): 11 to 1,389 s each on 4 vCPUs (AMD EPYC).", "def2-TZVPD single points in PySCF, in four functionals in SMD water, and in ωB97M-V also in C-PCM and a vacuum (25 atoms): 760 s on 8 vCPUs (AMD EPYC).", "vibrations by B3LYP-D4 in C-PCM water, in PySCF, 6 runs (18 to 24 atoms): 306 to 1,000 s each on 16 vCPUs (AMD EPYC, Intel Xeon).", "a search of outer waters by a learned potential (OrbMol-v2, with a cheap continuum), 5 runs (54 to 60 atoms): 836 to 1,464 s each on 32 vCPUs (AMD EPYC, Intel Xeon).", "relaxation with outer waters by B3LYP-D4 in C-PCM water, in PySCF, 10 runs (54 to 60 atoms): 960 to 2,596 s each on 16 vCPUs (AMD EPYC, Intel Xeon).", "a search of outer waters by a learned potential (OrbMol-v2, with a cheap continuum), with a closed-shell stand-in for the centre, 5 runs (54 to 60 atoms): 937 to 1,593 s each on 32 vCPUs (AMD EPYC, Intel Xeon).", "def2-TZVPD single points in PySCF, in three functionals in SMD water, 5 runs (54 to 60 atoms): 925 to 1,376 s each on 32 vCPUs (AMD EPYC, Intel Xeon).", "vibrations with outer waters by B3LYP-D4 in C-PCM water, in PySCF, 6 runs (57 to 58 atoms): 1,805 to 3,466 s each on 32 vCPUs (AMD EPYC, Intel Xeon).", "a search by a learned potential (OrbMol-v2, with a cheap continuum and a closed-shell stand-in for the centre), with single points and forces by B3LYP-D4 in C-PCM water in PySCF (27 atoms): 854 s on 16 vCPUs (Intel Xeon).", "a search for forms with more bound waters by a learned potential (OrbMol-v2, with a cheap continuum), with single points by B3LYP-D4 in C-PCM water in PySCF (24 atoms): 66 s on 8 vCPUs (Intel Xeon)."]}